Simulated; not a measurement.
{"film": "Al3Ta", "face": "Al₃Ta(110)", "precursor": "TaCp(CO)4", "co_reactants": ["AlI3", "H2"], "abbreviations": {"CpH": "cyclopentadiene, C5H6", "Cp": "cyclopentadienyl, C5H5"}, "about": "A calculated cycle of thermal atomic layer deposition (ALD), in growth on one face of the film itself, so it says nothing of nucleation on another material. Its values are calculated, and use a measurement only where they say so. The precursor and the process may never have been tried, and volatility wasn't calculated. * marks an adsorbed species, (g) a gas and (s) a solid. Formulas show which atoms are joined, and no multiple bonds.", "caveat": "In rev-vdW-DF2's tests of this slab with Cl, CO and an adatom, a finer k-mesh than the energies' moved an energy of adsorption by up to 0.01 eV (0.7%), a wider cell (where the site was the same) by 0.01 eV (0.6%), and more held layers by 0.04 eV (2.3%), where the percentages are of those energies' mean size.", "series": ["Thermal ALD on Al₃Ta(110) with AlI3 and then H2, in which the metal's precursor changes", "Thermal ALD on Al₃Ta(110) from TaCp(CO)4, in which the co-reactant changes", "Thermal ALD from TaCp(CO)4 and AlI3 and then H2, in which the film or its face changes"], "conditions": "TaCp(CO)4 at 10 Pa for 2 s, then AlI3 at 100 Pa for 10 s, then H2 at 100 Pa for 10 s, each followed by 5 s in vacuum. Single AlI3 units are in equilibrium with larger molecules, which are taken to land as such units with no barrier.", "method": {"slab": "The slab was cut from the crystal at rev-vdW-DF2's lattice (a = 3.846, c = 8.550 Å), and is 8.1 Å thick, with its lowest 57% of atoms held and Al outermost. In rev-vdW-DF2 it had the lowest surface energy of 23 endings of 9 low-index faces that aren't polar, each in its smallest cell, at chemical potentials midway between those of the film's equilibria with its two neighbouring solids.", "dft": "Plane-wave PAW DFT in our DFT code. Each adsorbed fragment and each step was calculated alone on a slab about 11 to 14 Å wide. Learned potentials proposed poses and paths, and rev-vdW-DF2 gave the structures and the adsorbates' harmonic vibrations. r²SCAN+rVV10, optB88-vdW and RPBE are single points on those. optB88-vdW is close kin to rev-vdW-DF2, so their agreement shows little. RPBE has no dispersion, and can leave a molecule unbound on those structures, which acts as a false barrier to its landing, so its kinetics means little for bulky precursors.", "network": "The steps were listed by rule: the loss of each ligand, the scissions of small fragments, chosen transfers of H and of ligands, and the ways to volatile products. A step outside that list may be faster. A metal complex or silane that any of our cycles doses is taken only in the pose in which it lands, even where a step makes it on the face. Some have a form that is lower by 0.2 to about 2 eV, so such a step can be far too slow. A larger ligand breaks down only by the one or two routes that a rough search with the learned potential PET-MAD found easiest, and takes H in one order. That choice matters: for one Ru precursor, adding other cycles' carbon fragments cut the growth 7 to 600 times, and the precursor's own deposition thousands of times. The co-reactant by itself runs on all this cycle's steps, which depend on the precursor's ligands, so its own deposit, and whether growth counts as self-limited, can differ greatly between cycles on one face.", "rates": "Harmonic transition-state theory, on the adsorbates' own modes less a saddle's lowest, with those under 50 cm⁻¹ raised to that, and ideal gases with their full entropy. There's no tunnelling, and equivalent paths count once. Diffusion and a molecule's landing in its adsorbed state are assumed to have no barrier. An atom joins or leaves a solid, with no barrier, as a bare adatom. On a flat face a lone one usually lies well above the solid, so the last ligand may leave more easily at a real step or island. A metal atom can also do so with one of the face's O, as at a kink, and in a further run with one halogen. Either can give etching, which may or may not be real. Where DFT's layers of a compound film's own elements, or of Al or Zn, gather into islands, atoms also pass straight between those and the solids, which can speed etching as well as growth, though a step's values are a lone adatom's. Other atoms first have to leave theirs.", "simulation": "Our own mean-field rate equations, with 15 sites a nm² and nothing fitted to measurements, ran from the clean face for up to 100 cycles. Residues can go on building up for thousands, so even a growth that isn't marked as still changing may later fall, or stop. By-products never return, one with a metal, Si or B but no C or H leaves no faster than its vapour pressure in that functional allows (where it isn't also a reactant, and the calculated solids and 100 Pa of O2 can make it up; RPBE's is often many powers of ten above the others', and can give false etching), and the face keeps its structure. In a cycle, residues stay on top and block the face, and a solid that their chemical potentials favour is only noted. The precursor was also run by itself, on the steps that all its cycles on this face share, and once more with its metal's carbides, nitrides, oxides and phosphides free to grow and one atomic layer of the film within reach. Any carbon of its own can also become graphite, with no barrier, in a third such run, and in no other. In those three its own O, and its N except on a nitride, are crowded as its other fragments are. No other solid has a surface of its own, so the model can miss the growth of an oxide that ends a real window. The cycles ended sooner only where they repeated exactly, or were very slow to integrate. Any others are marked as still changing if their deposit varied by over 5% plus 0.005 atoms a nm² in the last 30, unless they swing. A swing's mean can depend on the time steps. The metal and each calculated compound of the film's two elements can grow, with no barrier to nucleation or to mixing, though a bare metal atom reaches a compound only through its pure solid, and one atomic layer of the earlier film can react in each cycle, or in the whole of a reactant's run by itself. Many windows rest on that depth. Bare foreign adatoms that are under 1e-20 a site name no solid, unless the face also holds islands of them, or bare carbon chains.", "crowding": "A fragment's binding weakens as in DFT's layers of it, or of one with the same two or more atoms other than H, and steeply beyond the densest, which a small cell can make too sharp for a large ligand. Any other, and NH3, is raised by the layer's spreading pressure times its van der Waals footprint, and if it's volatile by at most its binding. Any attraction in DFT's layers is left out, unless single atoms gather into islands. A gas with a calculated vapour pressure counts as volatile above 1e-4 Pa, a sharp switch that can itself start or stop the growth. Only this cycle's own layers lend their curves, so another cycle on this face may crowd the same fragment differently. A molecule that may lie on top of the layer takes almost no room, so one that evaporates slowly can pile up past a layer. A metal complex's saddle is raised as its reactants are, and any other by the mean of its two sides. There are no hydrogen bonds between unlike species, so NH3 and H2O are hindered too much. In 5678 of our rev-vdW-DF2 calculations of a fragment or a saddle in a layer of another, made after this rule was chosen, the mean rise was 0.52 eV, and 0.80 eV by this rule, whose mean error was 0.50 eV (77% of the rises' mean size). 40% of those layers were of O, CO, Cl or F, and 75% on pure metals. A full layer can jam, since a step's products need their whole size in it, which can give a false lack of growth. Growth can be very sensitive to those sizes: making one residue 7% smaller cut one cycle's a hundredfold, and giving fragments that differ only in H their own sizes, in place of one, moved some onsets by over 200 K, in several functionals alike. The model also assumes that H crowds only H, that bare metal atoms crowd only each other, that a co-reactant's own O, N, halogen, Si, B, Al or Zn species crowd only each other (but for O beside a halide or oxide precursor), and that all the rest crowd each other. In DFT's layers those groups do crowd each other. The assumption stands in for a real layer's defects and for reactions on top of it, so the groups' amounts can add up to more than a real face holds. One further run has a single group. Where a layer was calculated in two cells, and its lone fragment binds more strongly in the wider one than in the narrower, that gain is left out, as is any smaller repulsion."}, "checks_against_measurements": ["This model missed our pass mark against published processes (70% of each outcome right, and temperatures within 50 K, better than guessing their median and 75% in order). So did an earlier version, whose cases guided its changes. It ran at its own doses, on flat faces, and is fitted to no case, but wasn't built blind to any. Growth counted, self-limited or not, at any temperature that the paper tried, unless one foreign solid stayed favoured. The figures are rev-vdW-DF2's. Its new cases are too few for a pass. Of 6 processes that grew the metal, it grew it in 3, but all of those are just old cases with one more dose. In 6 that grew an oxide or a nitride, it grew no metal, but nothing else either. For 7 precursors, its temperatures of decomposition were a mean 219 K from the published ones (42% of the absolute temperature; +162 K with its sign), or 120 K (23%; +40 K) if their carbon can become graphite, against 85 K for guessing their median. Many of the published ones are only upper bounds, and one is disputed. On the old cases, which are no test of the changes, it grew the metal in 19 of the 24 that did (RPBE in 4, and rev-vdW-DF2 in 2 if every adsorbate crowds every other), and wrongly in 3 of the 11 that didn't. It was off by 78 K (16%; +58 K) in 18 lowest reported temperatures of growth, against 47 K for guessing, and by 267 K (50%; +255 K) in 8 of decomposition, or 126 K (24%; +37 K) with graphite, against 86 K. Temperatures outside 50 to 650 °C count as those ends, and without graphite 9 of the 15 precursors didn't decompose below 650 °C. Most of the processes that grew the metal burn the ligands of Ru, Rh or Ir, and none confirms the model's growth from a chloride, or of a silicide or an aluminide.", "Against the tabulated enthalpies of 26 whole reactions of 12 precursors (halides, carbonyls and RuO₄), for each molecule of precursor, the mean absolute error was 1.57 eV (47% of the mean size) in rev-vdW-DF2, 1.59 (47%) in r²SCAN+rVV10, 1.94 (57%) in optB88-vdW and 1.76 (52%) in RPBE. Every one was too far uphill in every method, so the methods' spread doesn't show this error. VASP repeated three of them in all but RPBE, and was a further 0.05 to 0.36 eV uphill (2% to 13% of the error). In rev-vdW-DF2, 93 differences between them of over 0.3 eV (5.1 on average) were 15% off, and 95% had the right sign. So rev-vdW-DF2 missed our pass mark (0.5 eV and 15%). For 3 that burn two precursors' ligands, the mean absolute error was 5.53 eV (8.9% of the mean size) in rev-vdW-DF2, 4.46 (7.1%) in r²SCAN+rVV10, 5.67 (9.1%) in optB88-vdW and 4.88 (7.8%) in RPBE. So rev-vdW-DF2 missed our pass mark (the same).", "Against 15 barriers of small molecules on Ru, Rh, Ir and NiAl, derived from measurements (three are those of functionals that match molecular beams, one of them RPBE), the mean absolute error was 0.41 eV (46% of the mean size) in rev-vdW-DF2, 0.50 (55%) in r²SCAN+rVV10, 0.35 (39%) in optB88-vdW and 0.16 (18%) in RPBE. On average rev-vdW-DF2 put the 7 from the gas 0.56 eV (77%) too low, the 5 splittings on the surface 0.29 eV (31%) too low and the 3 recombinations 0.28 eV (22%) too high. In rev-vdW-DF2, 29 differences between them of over 0.2 eV (0.87 on average) were 58% off, and 86% had the right sign. So rev-vdW-DF2 missed our pass mark (0.2 eV and 25%, with differences under 50% off and 85% right in sign). RPBE met it. Trends between faces are barely tested. No measured case had a halogen, a precursor or a large ligand, or was on Mo or a silicide.", "Against 9 binding energies of H, O and small molecules on Ru, Rh and Ir, derived from measurements, the mean absolute error was 0.33 eV (29% of the mean size) in rev-vdW-DF2, 0.49 (43%) in r²SCAN+rVV10, 0.33 (29%) in optB88-vdW and 0.29 (25%) in RPBE. In rev-vdW-DF2, all of them were too strong. RPBE's error is mostly that of NH₃ and two alkanes, which it binds too weakly or not at all. In rev-vdW-DF2, 7 differences between them of over 0.2 eV (0.61 on average) were 25% off, and 100% had the right sign. So rev-vdW-DF2 missed our pass mark (0.2 eV and 25%, with differences under 50% off and 85% right in sign). Trends between faces are barely tested. No measured case had a halogen, a precursor or a large ligand, or was on Mo or a compound."], "this_network": {"fragments": 91, "steps": {"with a saddle": 119, "with no saddle on their lowest proposed path": 2, "with an estimated top": 7, "dropped, since a fragment of theirs falls apart by itself": 1}, "layers": 15}, "how_steps_are_given": "Each functional's list is the reaction energy and the barrier (electronic, in eV), and log10 of the rate constant per second at 200, 300 and 400 °C. All are for the bare face, and count from reactants that lie apart, so crowding changes them. A rate is the constant times each reactant's coverage, and a landing's is for one site at its dose's pressure. The bonds and the prefactor are rev-vdW-DF2's, and the prefactor goes with the electronic barrier at 300 °C. The lists of fastest steps rank only scissions, chosen transfers and desorption, and not additions or most other reverse steps, which may be faster.", "cycle": {"simulation": "rev-vdW-DF2's at 400 °C", "outcome": "no growth of Al3Ta, with solid TaC favoured", "route": "A closed route for one unit of film, which doesn't run at any useful rate. It's pieced together from the commonest steps in any of that simulation's cycles, with a preference for taking up a co-reactant and for ordinary by-products.", "net": {"reaction": "TaCp(CO)4(g) + 3/2 [AlI3]2(g) + 5 H2(g) → Al3Ta(s) + CpH(g) + 4 CO(g) + 9 HI(g)", "electronic energy, and free energy at 200, 300 and 400 °C with each gas at 1 bar, in eV": {"rev-vdW-DF2": [12.42, 7.36, 6.4, 5.47], "r²SCAN+rVV10": [12.97, 7.91, 6.95, 6.02], "optB88-vdW": [13.13, 8.06, 7.11, 6.17], "RPBE": [11.11, 6.04, 5.09, 4.15]}, "agreement": "The functionals agree on the sign at 300 °C, where they differ by up to 2.02 eV, or 32% of its mean size.", "by_other_methods": {"about": "Enthalpy at 298 K, partly from measurement. The gases and the solid's free atoms are in each method, in Gaussians, with rev-vdW-DF2's vibrations. The atoms condense by their elements' measured enthalpies of sublimation (CRC Handbook, 2000), and a compound forms from its elements in rev-vdW-DF2. It has no spin–orbit coupling, whose lowering of a heavy atom would put deposition further downhill. No rate or simulation uses it. Against the tabulated enthalpies of 12 reductions of gaseous halides and oxides by H₂, the mean absolute error was 0.46 eV (20% of the mean size) in ωB97M-V, 0.55 (23%) in ωB97M(2) and 0.35 (15%) in CCSD(T). So ωB97M-V missed our pass mark (0.5 eV and 15%). On the 26 reactions by which the slabs' methods were checked, the mean absolute error was 0.72 eV (21% of the mean size) in ωB97M-V, 0.85 (25%) in ωB97M(2) and 0.32 (9.4%) in CCSD(T). On the 3 that burn ligands, the mean absolute error was 1.68 eV (2.7% of the mean size) in ωB97M-V, 1.68 (2.7%) in ωB97M(2) and 0.32 (2.1%) in CCSD(T) (on the 1 that gave a value). No scored case had Rh or Ir.", "enthalpy_at_25_°C_eV": {"CCSD(T)": 11.25, "ωB97M-V": 10.8, "ωB97M(2)": 11.97}}}, "doses": [{"dose": "TaCp(CO)4", "sum": "TaCp(CO)4(g) + Ta(Cp)* → Ta(s) + Ta(cyclo[CCHCHCHCH])* + CpH(g) + 4 CO(g)", "steps": [{"step": "TaCp(CO)4(g) → TaCp(CO)4*", "rev-vdW-DF2": [-0.85, 0.0, 3.6, 3.6, 3.6], "r²SCAN+rVV10": [-0.93, 0.0, 3.6, 3.6, 3.6], "optB88-vdW": [-0.89, 0.0, 3.6, 3.6, 3.6], "RPBE": [1.12, 1.12, -14.2, -12.0, -10.4]}, {"step": "TaCp(CO)4* → Ta(CO)4* + (Cp)*", "rev-vdW-DF2": [-1.1, 0.75, 6.0, 7.3, 8.3], "r²SCAN+rVV10": [-1.06, 0.91, 4.3, 5.9, 7.1], "optB88-vdW": [-1.07, 0.64, 7.3, 8.3, 9.1], "RPBE": [-1.45, 0.57, 8.0, 9.0, 9.6], "bonds_at_the_saddle": "Ta–C 2.61 Å", "log10_prefactor": 13.9}, {"step": "Ta(CO)4* → Ta(CO)3* + CO*", "rev-vdW-DF2": [0.18, 0.49, 7.9, 8.9, 9.5], "r²SCAN+rVV10": [0.28, 0.59, 6.8, 8.0, 8.7], "optB88-vdW": [0.18, 0.49, 7.9, 8.8, 9.5], "RPBE": [-0.08, 0.38, 9.1, 9.8, 10.4], "bonds_at_the_saddle": "Ta–C 2.32 Å", "log10_prefactor": 13.1}, {"step": "Ta(Cp)* → Ta(cyclo[CCHCHCHCH])* + H*", "rev-vdW-DF2": [0.81, 1.74, -4.2, -1.2, 0.8], "r²SCAN+rVV10": [0.97, 1.92, -6.0, -2.8, -0.5], "optB88-vdW": [0.79, 1.8, -4.7, -1.7, 0.4], "RPBE": [1.0, 1.95, -6.4, -3.0, -0.7], "bonds_at_the_saddle": "C–H 1.58 Å", "log10_prefactor": 14.1}, {"step": "Ta(CO)3* → Ta(CO)2* + CO*", "rev-vdW-DF2": [0.88, 1.48, -2.8, -0.1, 1.8], "r²SCAN+rVV10": [1.07, 1.56, -3.7, -0.8, 1.2], "optB88-vdW": [0.9, 1.52, -3.2, -0.4, 1.5], "RPBE": [1.03, 1.57, -3.8, -0.9, 1.1], "bonds_at_the_saddle": "Ta–C 3.12 Å", "log10_prefactor": 12.9}, {"step": "(Cp)* + H* → CpH*", "rev-vdW-DF2": [0.12, 0.69, 5.7, 7.0, 7.9], "r²SCAN+rVV10": [0.15, 0.69, 5.8, 7.0, 7.9], "optB88-vdW": [0.12, 0.79, 4.7, 6.1, 7.1], "RPBE": [0.13, 0.79, 4.7, 6.1, 7.2], "bonds_at_the_saddle": "C–H 1.41 Å", "log10_prefactor": 13.1}, {"step": "CpH* → CpH(g)", "rev-vdW-DF2": [0.91, 0.91, 8.3, 9.8, 10.9], "r²SCAN+rVV10": [0.89, 0.89, 8.5, 10.0, 11.0], "optB88-vdW": [0.96, 0.96, 7.7, 9.4, 10.5], "RPBE": [0.06, 0.06, 13.0, 13.1, 13.1], "log10_prefactor": 17.8}, {"step": "Ta(CO)2* → Ta(CO)* + CO*", "rev-vdW-DF2": [0.92, 1.43, -2.5, 0.2, 2.0], "r²SCAN+rVV10": [1.0, 1.53, -3.5, -0.7, 1.3], "optB88-vdW": [0.98, 1.43, -2.4, 0.2, 2.1], "RPBE": [1.22, 1.44, -2.5, 0.1, 2.0], "bonds_at_the_saddle": "Ta–C 3.31 Å", "log10_prefactor": 12.8}, {"step": "Ta(CO)* → Ta* + CO*", "rev-vdW-DF2": [1.26, 1.64, -3.4, -0.3, 1.8], "r²SCAN+rVV10": [1.44, 1.82, -5.3, -1.9, 0.5], "optB88-vdW": [1.28, 1.6, -3.0, 0.0, 2.1], "RPBE": [1.19, 1.45, -1.3, 1.4, 3.3], "bonds_at_the_saddle": "Ta–C 3.27 Å", "log10_prefactor": 14.1}, {"step": "CO* → CO(g)", "times": "4", "rev-vdW-DF2": [0.96, 0.96, 6.3, 7.9, 9.0], "r²SCAN+rVV10": [0.94, 0.94, 6.5, 8.1, 9.2], "optB88-vdW": [0.9, 0.9, 6.9, 8.4, 9.5], "RPBE": [0.51, 0.51, 11.1, 11.9, 12.4], "log10_prefactor": 16.4}, {"step": "Ta* → Ta(s)", "reaction_energy_eV": {"rev-vdW-DF2": -2.2, "r²SCAN+rVV10": -2.41, "optB88-vdW": -2.14, "RPBE": -2.03}}]}, {"dose": "AlI3", "sum": "Ta(s) + 3/2 [AlI3]2(g) → Al3Ta(s) + 9 I*", "steps": [{"step": "[AlI3]2(g) → 2 AlI3*", "times": "3/2", "rev-vdW-DF2": [-4.32, 0.0, 3.1, 1.4, 0.2], "r²SCAN+rVV10": [-4.36, 0.0, 4.0, 2.5, 1.1], "optB88-vdW": [-4.16, 0.0, 3.4, 1.7, 0.4], "RPBE": [-2.51, 0.0, -0.9, -1.9, -2.6]}, {"step": "AlI3* → AlI2* + I*", "times": "3", "rev-vdW-DF2": [0.26, 0.33, 8.7, 9.4, 9.8], "r²SCAN+rVV10": [0.28, 0.35, 8.5, 9.2, 9.6], "optB88-vdW": [0.24, 0.28, 9.3, 9.8, 10.2], "RPBE": [0.12, 0.24, 9.7, 10.2, 10.5], "bonds_at_the_saddle": "Al–I 4.80 Å", "log10_prefactor": 12.3}, {"step": "AlI2* → AlI* + I*", "times": "3", "rev-vdW-DF2": [0.38, 0.38, 8.8, 9.4, 9.8], "r²SCAN+rVV10": [0.52, 0.52, 7.3, 8.4, 9.1], "optB88-vdW": [0.34, 0.34, 8.9, 9.5, 9.9], "RPBE": [0.37, 0.37, 8.4, 9.1, 9.5], "bonds_at_the_saddle": "Al–I 3.56 Å", "log10_prefactor": 12.7}, {"step": "AlI* → Al* + I*", "times": "3", "rev-vdW-DF2": [-0.32, 0.11, 11.6, 11.8, 11.9], "r²SCAN+rVV10": [-0.33, 0.08, 11.9, 12.0, 12.2], "optB88-vdW": [-0.3, 0.13, 11.4, 11.6, 11.8], "RPBE": [-0.38, 0.09, 11.8, 12.0, 12.1], "bonds_at_the_saddle": "Al–I 2.70 Å", "log10_prefactor": 12.8}, {"step": "1/3 Ta(s) + Al* → 1/3 Al3Ta(s)", "times": "3", "reaction_energy_eV": {"rev-vdW-DF2": -0.67, "r²SCAN+rVV10": -0.83, "optB88-vdW": -0.65, "RPBE": -0.67}}]}, {"dose": "H2", "sum": "Ta(cyclo[CCHCHCHCH])* + 5 H2(g) + 9 I* → Ta(Cp)* + 9 HI(g)", "steps": [{"step": "H2(g) → H2*", "times": "5", "rev-vdW-DF2": [-0.06, 0.0, 5.8, 5.7, 5.7], "r²SCAN+rVV10": [-0.05, 0.0, 5.8, 5.7, 5.7], "optB88-vdW": [-0.07, 0.0, 5.8, 5.7, 5.7], "RPBE": [0.01, 0.01, 5.8, 5.7, 5.7]}, {"step": "H2* → 2 H*", "times": "5", "rev-vdW-DF2": [0.18, 1.0, 0.3, 1.9, 3.0], "r²SCAN+rVV10": [0.15, 1.01, 0.1, 1.8, 3.0], "optB88-vdW": [0.17, 1.03, -0.1, 1.6, 2.8], "RPBE": [0.28, 1.08, -0.6, 1.2, 2.5], "bonds_at_the_saddle": "H–H 1.22 Å", "log10_prefactor": 10.7}, {"step": "Ta(cyclo[CCHCHCHCH])* + H* → Ta(Cp)*", "rev-vdW-DF2": [-0.81, 0.94, 3.4, 5.2, 6.4], "r²SCAN+rVV10": [-0.97, 0.95, 3.3, 5.0, 6.3], "optB88-vdW": [-0.79, 1.01, 2.6, 4.5, 5.8], "RPBE": [-1.0, 0.95, 3.3, 5.0, 6.3], "bonds_at_the_saddle": "C–H 1.58 Å", "log10_prefactor": 13.4}, {"step": "H* + I* → HI*", "times": "9", "note": "Its lowest proposed path had no saddle. Any further barrier is the height of a pose on that path over the lowest one.", "rev-vdW-DF2": [1.38, 1.38, -1.0, 1.7, 3.5], "r²SCAN+rVV10": [1.46, 1.46, -1.9, 1.0, 2.9], "optB88-vdW": [1.42, 1.42, -1.4, 1.3, 3.1], "RPBE": [1.33, 1.33, -0.5, 2.0, 3.7], "log10_prefactor": 13.8}, {"step": "HI* → HI(g)", "times": "9", "rev-vdW-DF2": [0.33, 0.33, 11.5, 11.9, 12.2], "r²SCAN+rVV10": [0.31, 0.31, 11.7, 12.1, 12.4], "optB88-vdW": [0.36, 0.36, 11.1, 11.6, 12.0], "RPBE": [-0.01, 0.0, 13.0, 13.1, 13.1], "log10_prefactor": 14.8}]}]}, "competing_reactions": {"fastest_steps_of_each_reactant_and_ligand": {"TaCp(CO)4*": [{"step": "TaCp(CO)4* → TaCp(CO)4(g)", "rev-vdW-DF2": [0.85, 0.85, 9.7, 11.2, 12.3], "r²SCAN+rVV10": [0.93, 0.93, 8.9, 10.6, 11.7], "optB88-vdW": [0.89, 0.89, 9.3, 10.9, 12.0], "RPBE": [-1.12, 0.0, 13.0, 13.1, 13.1], "log10_prefactor": 18.7}, {"step": "TaCp(CO)4* → TaCp(CO)3* + CO*", "rev-vdW-DF2": [-1.1, 0.27, 8.8, 9.3, 9.6], "r²SCAN+rVV10": [-1.11, 0.28, 8.7, 9.2, 9.5], "optB88-vdW": [-1.07, 0.21, 9.4, 9.8, 10.0], "RPBE": [-1.16, 0.24, 9.1, 9.5, 9.8], "bonds_at_the_saddle": "Ta–C 3.09 Å", "log10_prefactor": 11.7}, {"step": "TaCp(CO)4* → Ta(CO)4* + (Cp)*", "values": "as above"}], "AlI3*": [{"step": "AlI3* → AlI2* + I*", "values": "as above"}, {"step": "AlI3* → AlI3(g)", "rev-vdW-DF2": [2.66, 2.66, -10.4, -5.7, -2.4], "r²SCAN+rVV10": [2.75, 2.75, -11.3, -6.4, -3.0], "optB88-vdW": [2.6, 2.6, -9.8, -5.1, -1.9], "RPBE": [1.57, 1.57, 1.2, 3.9, 5.8], "log10_prefactor": 17.7}], "H2*": [{"step": "H2* → H2(g)", "rev-vdW-DF2": [0.06, 0.06, 11.6, 11.5, 11.5], "r²SCAN+rVV10": [0.05, 0.05, 11.6, 11.5, 11.5], "optB88-vdW": [0.07, 0.07, 11.5, 11.4, 11.4], "RPBE": [-0.01, 0.0, 12.3, 12.1, 12.0], "log10_prefactor": 12.0}, {"step": "H2* → 2 H*", "values": "as above"}], "(Cp)*": [{"step": "(Cp)* → cyclo[CCHCHCHCH]* + H*", "rev-vdW-DF2": [0.9, 1.55, -2.2, 0.4, 2.2], "r²SCAN+rVV10": [0.96, 1.54, -2.1, 0.5, 2.3], "optB88-vdW": [0.85, 1.66, -3.4, -0.6, 1.4], "RPBE": [0.92, 1.75, -4.3, -1.4, 0.7], "bonds_at_the_saddle": "C–H 1.59 Å", "log10_prefactor": 14.0}], "CO*": [{"step": "CO* → CO(g)", "values": "as above"}, {"step": "CO* → C* + O*", "rev-vdW-DF2": [-0.78, 0.78, 4.2, 5.5, 6.5], "r²SCAN+rVV10": [-0.87, 0.84, 3.4, 4.9, 6.0], "optB88-vdW": [-0.95, 0.67, 5.3, 6.5, 7.3], "RPBE": [-0.39, 1.1, 0.7, 2.7, 4.0], "bonds_at_the_saddle": "C–O 1.84 Å", "log10_prefactor": 12.3}]}, "the_precursor_alone": {"about": "One dose and purge of the precursor on the clean face at 400 °C, in rev-vdW-DF2's simulation.", "gases_given_off_less_taken_up_per_nm2": {"CO(g)": 12, "TaCp(CO)4(g)": -2.9, "H2(g)": 0.4, "CpH(g)": 0.028}, "left_on_each_nm2": {"Ta(Cp)*": 2.0, "Ta(cyclo[CCHCHCHCH])*": 0.84, "Al*": 0.29}, "one_of_its_routes": "TaCp(CO)4(g) → Ta(Cp)* + 4 CO(g)", "steps": [{"step": "TaCp(CO)4(g) → TaCp(CO)4*", "values": "as above"}, {"step": "TaCp(CO)4* → TaCp(CO)3* + CO*", "values": "as above"}, {"step": "TaCp(CO)3* → TaCp(CO)2* + CO*", "rev-vdW-DF2": [-0.15, 1.15, 1.1, 3.2, 4.7], "r²SCAN+rVV10": [-0.13, 1.31, -0.6, 1.9, 3.6], "optB88-vdW": [-0.07, 1.18, 0.8, 3.0, 4.6], "RPBE": [-0.27, 0.95, 3.3, 5.0, 6.3], "bonds_at_the_saddle": "Ta–C 2.27 Å", "log10_prefactor": 13.4}, {"step": "TaCp(CO)2* → TaCp(CO)* + CO*", "rev-vdW-DF2": [0.16, 0.55, 7.2, 8.2, 8.9], "r²SCAN+rVV10": [0.23, 0.57, 6.9, 8.0, 8.7], "optB88-vdW": [0.23, 0.6, 6.7, 7.8, 8.5], "RPBE": [0.3, 0.73, 5.3, 6.6, 7.6], "bonds_at_the_saddle": "Ta–C 2.52 Å", "log10_prefactor": 13.0}, {"step": "TaCp(CO)* → Ta(Cp)* + CO*", "rev-vdW-DF2": [1.15, 1.67, -4.4, -1.3, 0.9], "r²SCAN+rVV10": [1.24, 1.86, -6.3, -2.9, -0.4], "optB88-vdW": [1.17, 1.68, -4.4, -1.3, 0.9], "RPBE": [0.85, 1.67, -4.3, -1.2, 1.0], "bonds_at_the_saddle": "Ta–O 2.76 Å", "log10_prefactor": 13.5}, {"step": "CO* → CO(g)", "times": "4", "values": "as above"}]}, "by_thermodynamics": {"about": "Each reactant's most favourable overall reaction by itself or with the film, whatever its rate, among the calculated solids and this network's gases, by rev-vdW-DF2's free energy at 300 °C.", "TaCp(CO)4": {"reaction": "40/13 Al3Ta(s) + TaCp(CO)4(g) → 4/3 Al2O3(s) + 1.641 Al4C3(s) + 53/13 TaC(s) + 5/2 H2(g)", "electronic energy, and free energy at 200, 300 and 400 °C with each gas at 1 bar, in eV": {"rev-vdW-DF2": [-19.37, -19.75, -19.68, -19.61], "r²SCAN+rVV10": [-20.83, -21.21, -21.14, -21.07], "optB88-vdW": [-20.74, -21.12, -21.04, -20.98], "RPBE": [-13.21, -13.59, -13.51, -13.45]}, "agreement": "The functionals agree on the sign at 300 °C, where they differ by up to 7.63 eV, or 40% of its mean size."}, "AlI3": "none", "H2": "none"}, "decomposition_in_the_gas": {"method": "Single points in Gaussian bases in our DFT code, on PBE0-D3(BJ) structures, for the single steps that a search with the learned potential OrbMol-v2 found likeliest. Saddles have transition-state theory's rates, and bonds that break without one a ceiling, from rejoining at every collision. The rates are for 10 Pa of the vapour in 100 Pa of N2, and are forward ones alone, so less is lost where the products rejoin. Surfaces, chains and routes of several steps aren't counted, and can be far faster. Against 5 measured rates of silanes' and aluminium alkyls' eliminations at high pressure, the rates were off by a mean factor of 18.1 in ωB97M-V, 19.8 in PBE0-D3(BJ) and 86.0 in r²SCAN-D4. As free-energy barriers, in ωB97M-V, 8 differences between them of over 0.2 eV (0.68 on average) were 29% off, and 100% had the right sign. So ωB97M-V missed our pass mark (tenfold, with differences under 50% off and 85% right in sign). No transition metal's rate was checked, nor the slowing at low pressure. These rates aren't in the simulation.", "TaCp(CO)4": {"fastest_at_400_°C": "TaCp(CO)4 → TaCp(CO)3 + CO", "doubts": ["Some of these results are doubtful; see the notes after them."], "log10 of a ceiling on the calculated channels' forward rate per second at 200, 300 and 400 °C": {"ωB97M-V": [-0.8, 2.6, 4.9], "PBE0-D3(BJ)": [-5.3, -1.1, 1.8], "r²SCAN-D4": [-6.6, -2.2, 0.9], "ωB97M(2)": [-4.7, -0.6, 2.2], "CCSD(T)": [-3.4, 0.5, 3.1]}, "notes_on_the_results": {"doubts": ["The fastest channel, TaCp(CO)4 → TaCp(CO)3 + CO, needs a change of spin, so its real rate may be lower by many powers of ten."]}}, "AlI3": {"fastest_at_400_°C": "AlI3 → AlI2 + I", "log10 of a ceiling on the calculated channels' forward rate per second at 200, 300 and 400 °C": {"ωB97M-V": [-21.0, -15.3, -11.3], "PBE0-D3(BJ)": [-20.9, -15.2, -11.2], "r²SCAN-D4": [-20.4, -14.8, -10.9], "ωB97M(2)": [-22.0, -16.1, -12.0], "CCSD(T)": [-21.9, -16.1, -12.0]}, "notes_on_the_results": {"doubts": ["The splitting of Al2I6 isn't counted as decomposition. In ωB97M-V, 14.1% of the formula units in 10 Pa are single AlI3 at 100 °C, and 100% at 400 °C. The total lacks their reactions with each other, and the oligomers' own channels."]}}, "H2": {"fastest_at_400_°C": "H2 → 2 H", "log10 of a ceiling on the calculated channels' forward rate per second at 200, 300 and 400 °C": {"ωB97M-V": [-39.8, -31.6, -25.8], "PBE0-D3(BJ)": [-38.0, -30.1, -24.5], "r²SCAN-D4": [-39.4, -31.3, -25.6], "ωB97M(2)": [-39.8, -31.6, -25.8], "CCSD(T)": [-40.2, -31.9, -26.1]}}}}, "simulated_growth": {"about": "Simulated every 25 °C. Growth is the metal's atoms a nm² in the last cycle, and counts from 0.15. It's unlimited, as in chemical vapour deposition, if it's over 30 or if a dose of the precursor by itself still deposits over a quarter as much after 200 to 1,900 s of it, on the shared steps, which lack any traps or routes that this cycle's add. That deposit may then still be changing, by tenfold or more. What one reactant deposits otherwise is named at about that share, and etching is a net loss of the metal. Such rates assume an endless supply of gas. Self-limited growth needn't be saturated, since the cycle may clear the residues that stop a reactant by itself. A window is where growth is self-limited, the metal's share of the deposit is within 9 at.% of the film's, the precursor doesn't go on depositing with its residues, and no foreign solid is named. One is named only if it's favoured at the end of every dose (in unlimited growth, of the precursor's), among the elements and the incomplete set of compounds, nearly all binary, that were calculated. The face also has to hold over one atom a nm² of each of its foreign elements, even if only in whole ligands, so a solid may be favoured within a window too. Of several, the one that gains most for each of its atoms is named, though another may be more stable. All four functionals put every checked deposition from a halide, a carbonyl or RuO4 too far uphill, by about half of its enthalpy's mean size, so a lack of growth, or etching, may be false even where they agree.", "doubt": "The precursor's carbon has no sink in the model's main runs, so any that stays shuts the face, and limits the growth by assumption. A lack of deposition by the precursor alone, or a window's upper end, is therefore no sign that it's stable. In the other limit, if its carbon can also become graphite with no barrier, which may be too easy, the precursor alone first goes on depositing at 550 °C in rev-vdW-DF2. Only bare C atoms and chains become graphite, so any other fragments can jam the face, and delay that by over 100 K.", "rev-vdW-DF2": {"outcomes": {"50 to 550 °C": "no growth of Al3Ta, with solid TaC favoured", "575 to 625 °C": "etching, with solid TaC favoured", "650 °C": "etching, with solid TaC favoured; a dose converts or removes nearly all of the main solid within reach, so the amounts may depend on that assumed depth"}, "°C": [100, 150, 200, 250, 300, 350, 400], "Ta in a cycle": [0, 0, 0, 0, 0, 0, 0], "Al in a cycle": [0, 0, 0, -0.095, -0.043, 0, 0], "Ta from the precursor alone, with no sink for its carbon": [0, 0, 0, 0, 0, 0, 0], "Ta from the precursor alone, if its residues can form solids, and its carbon graphite, with no barrier": [0, 0, 0, 0, 0, 0, 0], "still_changing_in_the_last_cycle": "325 and 500 to 525 °C", "where_the_film_loses_almost_only_Al,_which_can't_last": "225 to 300 °C", "C left in broken ligands by its first dose": [0.007, 0.0086, 0.0077, 0.019, 0.21, 1.6, 4.2], "at_400_°C_where_the_cycles_give_no_growth": {"left_on_each_nm2": {"I*": 3.4, "Ta(cyclo[CCHCHCHCH])*": 2.5, "Ta(Cp)*": 0.41}, "most_limiting_step": "Ta(cyclo[CCHCHCHCH])* → Ta* + cyclo[CCHCHCHCH]*, in the dose and purge of AlI3. Its barrier on the bare face is 2.57 eV. Made ten times faster both ways, it raises the growth a few cycles later from 0.0002 to 0.0023, the most of 2 tried that pile up no residue. Over the last 20 of 200 more cycles the mean growth is 0.002 with that haste, and 0.0002 without. It makes a bare adatom, which real growth may not need."}}, "r²SCAN+rVV10": {"outcomes": {"50 to 650 °C": "no growth of Al3Ta, with solid TaC favoured"}, "°C": [100, 150, 200, 250, 300, 350, 400], "Ta in a cycle": [0, 0, 0, 0, 0, 0, 0], "Al in a cycle": [0, 0, 0, 0, -0.011, -0.047, -0.083], "Ta from the precursor alone, with no sink for its carbon": [0, 0, 0, 0, 0, 0, 0], "Ta from the precursor alone, if its residues can form solids, and its carbon graphite, with no barrier": [0, 0, 0, 0, 0, 0, 0], "still_changing_in_the_last_cycle": "400 to 425 and 600 °C", "where_the_film_loses_almost_only_Al,_which_can't_last": "300 to 375 °C", "C left in broken ligands by its first dose": [0, 0, 0, 0, 0.0079, 0.048, 0.46], "at_400_°C_where_the_cycles_give_no_growth": {"left_on_each_nm2": {"I*": 2.7, "Ta(cyclo[CCHCHCHCH])*": 1.5, "Ta(Cp)*": 1.4}, "most_limiting_step": "The face is still slowly filling with C, of which the doses remove less than they bring."}}, "optB88-vdW": {"outcomes": {"50 to 525 °C": "no growth of Al3Ta, with solid TaC favoured", "550 to 600 °C": "etching, with solid TaC favoured", "625 to 650 °C": "etching, with solid TaC favoured; a dose converts or removes nearly all of the main solid within reach, so the amounts may depend on that assumed depth"}, "°C": [100, 150, 200, 250, 300, 350, 400], "Ta in a cycle": [0, 0, 0, 0, 0, 0, 0], "Al in a cycle": [0, 0, -0.021, -0.013, -0.034, 0, 0], "Ta from the precursor alone, with no sink for its carbon": [0, 0, 0, 0, 0, 0, 0], "Ta from the precursor alone, if its residues can form solids, and its carbon graphite, with no barrier": [0, 0, 0, 0, 0, 0, 0], "still_changing_in_the_last_cycle": "300 to 325 and 475 °C", "where_the_film_loses_almost_only_Al,_which_can't_last": "200 to 275 °C", "C left in broken ligands by its first dose": [0.039, 0.04, 0.023, 0.024, 0.18, 1.6, 4.3], "at_400_°C_where_the_cycles_give_no_growth": {"left_on_each_nm2": {"I*": 4.1, "Ta(cyclo[CCHCHCHCH])*": 2.4, "Ta(Cp)*": 0.31, "CCC*": 0.28}, "most_limiting_step": "Ta(cyclo[CCHCHCHCH])* → Ta* + cyclo[CCHCHCHCH]*, in the dose and purge of AlI3. Its barrier on the bare face is 2.44 eV. Made ten times faster both ways, it raises the growth a few cycles later from 0.0018 to 0.018, the most of 2 tried that pile up no residue. Over the last 20 of 200 more cycles the mean growth is 0.0057 with that haste, and 0.0016 without. It makes a bare adatom, which real growth may not need."}}, "RPBE": {"outcomes": {"50 to 450 °C": "no growth of Al3Ta", "475 to 525 °C": "etching", "550 to 650 °C": "etching; a dose converts or removes nearly all of the main solid within reach, so the amounts may depend on that assumed depth"}, "°C": [100, 150, 200, 250, 300, 350, 400], "Ta in a cycle": [0, 0, 0, 0, 0, 0, -0.018], "Al in a cycle": [0, 0, -0.038, -0.0066, -0.12, 0, -0.054], "Ta from the precursor alone, with no sink for its carbon": [0, 0, 0, 0, 0, 0, 0], "Ta from the precursor alone, if its residues can form solids, and its carbon graphite, with no barrier": [0, 0, 0, 0, 0, 0, 0], "still_changing_in_the_last_cycle": "225 °C", "where_the_film_loses_almost_only_Al,_which_can't_last": "175 to 200 and 250 to 300 °C", "C left in broken ligands by its first dose": [0, 0, 0, 0, 0, 0, 0], "at_400_°C_where_the_cycles_give_no_growth": {"left_on_each_nm2": {"I*": 3.3}}}, "rev-vdW-DF2, if every adsorbate crowds every other": {"50 to 75 °C": "no growth of Al3Ta, with solid C favoured", "100 to 600 °C": "no growth of Al3Ta, with solid TaC favoured", "625 to 650 °C": "etching, with solid TaC favoured"}, "rev-vdW-DF2, if a metal atom can join or leave the film with one halogen, as at a kink": {"50 to 375 °C": "no growth of Al3Ta, with solid TaC favoured", "400 to 450 °C": "etching, with solid TaC favoured", "475 to 650 °C": "etching, with solid TaC favoured; a dose converts or removes nearly all of the main solid within reach, so the amounts may depend on that assumed depth"}}, "one_simulated_cycle": {"about": "Cycle 100 of rev-vdW-DF2's simulation at 400 °C, on each nm². Only the largest amounts are given.", "doses": [{"dose": "TaCp(CO)4", "gases_given_off_less_taken_up": {"HI(g)": 0.066, "AlI3(g)": 0.0092, "AlI(g)": 0.0054}, "left_after_its_purge": {"I*": 3.3, "Ta(cyclo[CCHCHCHCH])*": 2.5, "Ta(Cp)*": 0.35}, "change_in_solids": {"Ta(s)": 0.028}}, {"dose": "AlI3", "gases_given_off_less_taken_up": {"AlI3(g)": -1.1, "AlI(g)": 0.77, "I2(g)": 0.69, "AlHI2(g)": 0.21, "HI(g)": 0.14, "I(g)": 0.084}, "left_after_its_purge": {"I*": 3.8, "Ta(cyclo[CCHCHCHCH])*": 2.9}, "change_in_solids": {"Ta(s)": -0.2, "Ta2Al(s)": 0.1}}, {"dose": "H2", "gases_given_off_less_taken_up": {"H2(g)": -0.28, "HI(g)": 0.14, "AlI3(g)": 0.072, "AlI(g)": 0.02}, "left_after_its_purge": {"I*": 3.4, "Ta(cyclo[CCHCHCHCH])*": 2.5, "Ta(Cp)*": 0.41}, "change_in_solids": {"Ta(s)": 0.18, "Ta2Al(s)": -0.088}}]}, "simulated_window_up_to_400_°C": {"rev-vdW-DF2": "none", "r²SCAN+rVV10": "none", "optB88-vdW": "none", "RPBE": "none", "agreement": "No functional has one.", "rev-vdW-DF2, if every adsorbate crowds every other": "none", "rev-vdW-DF2, if a metal atom can join or leave the film with one halogen, as at a kink": "none"}}